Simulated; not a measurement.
{"material": "amorphous SiO₂/largely crystalline HfO₂ with an oxide layer of 75% Mg and 25% W", "family": "dipole layers between amorphous silica and largely crystalline hafnia", "design": {"dopant": "Mg", "codopant": "W", "share": 25}, "added_cations_1e14_per_cm2": {"Mg": 5.44, "W": 1.81}, "method": "Learned potentials made this structure. NEP89 quenched the two films, and PET-MAD relaxed them, and then, with every mass set to 25 u, melted the middle of the stack at 5000 K, held it at 3200 K for 4.5 ps, cooled it to 1400 K in 9 ps and then to 100 K, and relaxed it. r²SCAN at 500 eV (PAW, Γ point, dipole correction) then relaxed it for up to 12 steps, towards 0.12 eV/Å. Atoms tagged 0 stayed where the potentials put them, and those tagged 2 moved as one body. The undoped stacks' and crystalline oxides' values were calculated beforehand in the DFT code, with the same PAW files. A threshold shift is the vacuum step of a blank, which is the same stack with a layer of HfO₂, less this stack's.", "check_against_measurements": "This method missed its check: for six elements, differences between mean shifts were 0.32 V off, where 0.25 was allowed and predicting no change gives 0.44. That supports a large change's direction, and not its size. The other quantities are unchecked. No measured shift was compared for W.", "limits": "There is no silicon channel, gate metal or fixed charge, and the layer was put at the interface by hand. The potentials have no explicit long-range electrostatics. PET-MAD's energies favour large dipoles more than r²SCAN's do, so it probably exaggerates differences between layers. The slab's free faces can set its gap. The melt's height is fixed by an assumed volume for each oxide, which the added thickness mostly repeats.", "note": "This is one small glass. Its step scatters from glass to glass by 0.6 to 1.2 V, depending on the layer, so only the mean of many is a prediction. A state's shares are as the DFT code divides it among the atoms, and another division would give other shares.", "zero_of_the_shifts": "The blank only adds HfO₂ to HfO₂, which should shift nothing, yet its vacuum step lies 0.26 ± 0.05 V from that of the stack with no layer, for an unknown cause. So the zero of these shifts is unsure by about that much, and those from the blank were mostly more negative than the measured ones. This layer's mean shift is negative from the blank and positive from the stack with no layer, so the calculation doesn't show which way it moves a threshold.", "threshold_shift_of_all_cells_V": {"mean": -0.252, "standard_error": 0.067, "cells": 127, "mean_from_the_stack_with_no_layer": 0.016}, "r2SCAN": {"vacuum_step_hafnia_less_silica_eV": -0.101, "slab_gap_eV": 2.496, "highest_filled_state_shares": {"Si": 0.0, "O": 0.95, "Hf": 0.02, "Mg": 0.02, "W": 0.0}, "lowest_empty_state_shares": {"Si": 0.03, "O": 0.37, "Hf": 0.0, "Mg": 0.0, "W": 0.59}, "threshold_shift_V": -1.525, "largest_force_left_eV_per_angstrom": 0.353, "dopants": {"Mg": {"effective_coordination_number": 4.14, "oxygen_bond_angstrom": 2.008, "share_of_its_oxygens_on_Si": 0.55, "share_of_its_oxygens_on_Hf": 0.59}, "W": {"effective_coordination_number": 4.27, "oxygen_bond_angstrom": 1.802, "share_of_its_oxygens_on_Si": 0.56, "share_of_its_oxygens_on_Hf": 0.11}}, "Si_O_Si_bridges": 38, "oxygens_on_one_Si": 19, "O_O_bonds": 0}, "structure_from_the_learned_potentials": {"cell_angstrom": [10.5, 10.5, 29.0], "elements": "Si Si O O Si O O Si O Si Si Si O O O O Si Si O O O O Si O O O O O Si O Si O O O O O Si O Si O Si O O O O O O O O O Si O Si Si Si Si O Si O O O O O Si Si O O O O O O Si O O O O O O Hf O O O O O Hf O O Hf O Hf O O Hf O O O Hf Hf O Hf Hf O O Hf O O O O Hf Hf O Hf Hf Hf O O O O Hf O O O O O O O Hf O Hf Hf O O Hf O O O O Hf Hf Hf O Hf O O O Mg Mg O O Mg O Mg O O O O O Mg O O W W O Mg", "tags": "10011110111001011101001010100101101010011100011111101000111000010011101011221221211222222111112112122221121222212121111222111111212221212121112211111111111111111111", "positions_angstrom": [[8.013, 3.206, 16.352], [10.06, 7.42, 6.434], [2.42, 7.739, 7.572], [3.73, 7.919, 9.811], [2.208, 2.677, 16.658], [0.743, 3.455, 9.641], [6.831, 5.963, 10.384], [6.4, 3.985, 6.98], [5.414, 10.395, 10.725], [2.19, 10.364, 12.26], [7.962, 2.262, 11.531], [7.18, 6.887, 6.127], [9.618, 8.591, 7.486], [3.473, 9.04, 12.045], [2.889, 2.609, 8.496], [0.541, 9.381, 9.772], [10.253, 3.977, 10.801], [7.58, 4.662, 9.78], [6.654, 5.325, 6.038], [9.164, 4.916, 10.063], [2.307, 5.9, 5.776], [6.117, 7.909, 5.397], [3.85, 4.611, 11.752], [0.992, 3.598, 6.97], [4.009, 4.251, 10.183], [8.722, 7.001, 5.568], [1.488, 7.399, 11.188], [6.251, 1.048, 8.544], [8.091, 9.01, 7.85], [0.444, 4.741, 12.061], [3.432, 8.661, 8.422], [2.172, 0.606, 10.797], [2.736, 0.627, 13.494], [0.709, 1.144, 8.418], [3.436, 3.369, 17.476], [4.889, 4.062, 7.55], [9.992, 5.677, 16.105], [2.571, 5.163, 8.251], [4.986, 8.916, 6.022], [9.15, 7.027, 15.583], [1.528, 0.091, 9.363], [9.341, 7.975, 11.308], [0.806, 8.001, 5.53], [0.138, 6.085, 7.194], [6.625, 2.439, 6.399], [5.396, 10.415, 13.371], [7.888, 0.874, 10.688], [7.275, 2.012, 12.947], [9.509, 2.692, 11.463], [7.121, 3.349, 10.641], [3.064, 7.581, 11.221], [2.778, 10.134, 8.415], [0.278, 8.542, 11.169], [1.266, 2.675, 8.305], [3.678, 4.028, 8.616], [6.469, 0.862, 6.919], [3.78, 6.285, 11.867], [5.195, 9.5, 12.09], [9.106, 4.332, 15.935], [7.447, 4.266, 8.179], [7.717, 10.283, 6.863], [4.834, 8.659, 7.628], [3.55, 8.438, 5.335], [6.722, 0.218, 9.835], [1.484, 5.181, 7.025], [7.299, 7.582, 7.613], [2.725, 3.846, 12.608], [7.526, 9.329, 9.355], [2.613, 1.083, 16.438], [5.354, 0.035, 5.994], [6.011, 8.152, 11.859], [2.321, 7.546, 5.957], [2.843, 0.921, 19.762], [6.548, 3.955, 16.408], [3.645, 4.356, 23.614], [6.09, 7.85, 23.661], [4.176, 5.632, 15.055], [6.41, 6.098, 21.849], [7.527, 0.85, 22.129], [2.495, 7.768, 20.054], [3.689, 6.095, 21.653], [5.835, 0.26, 16.138], [5.488, 9.85, 18.638], [8.944, 9.598, 21.652], [7.527, 4.35, 22.135], [8.898, 7.851, 23.61], [3.644, 0.851, 23.604], [2.278, 7.848, 22.131], [6.085, 0.846, 23.654], [9.342, 6.005, 19.516], [2.626, 9.39, 18.044], [10.464, 0.88, 19.641], [9.226, 9.552, 19.45], [2.749, 6.641, 17.669], [8.891, 0.852, 23.606], [7.867, 9.293, 14.318], [4.111, 7.062, 16.259], [10.192, 6.098, 23.238], [7.087, 6.584, 13.757], [2.278, 4.35, 22.135], [4.943, 9.596, 23.233], [6.409, 2.6, 21.847], [1.164, 9.599, 21.851], [6.516, 4.414, 18.489], [6.28, 7.776, 16.239], [6.089, 4.345, 23.665], [10.326, 4.297, 19.665], [8.937, 2.604, 21.653], [4.941, 6.097, 23.241], [2.275, 0.85, 22.134], [3.688, 2.606, 21.655], [6.563, 7.855, 18.487], [7.53, 7.848, 22.135], [3.83, 2.854, 19.514], [1.159, 6.098, 21.844], [8.177, 2.888, 17.974], [5.62, 2.297, 18.636], [10.267, 7.761, 19.663], [9.365, 2.62, 19.634], [8.896, 4.356, 23.611], [3.691, 9.596, 21.649], [1.158, 2.599, 21.844], [7.768, 7.956, 20.051], [7.758, 6.102, 18.219], [2.564, 4.373, 19.992], [3.757, 8.788, 15.329], [1.362, 0.462, 18.17], [5.241, 6.109, 17.869], [10.19, 9.598, 23.24], [3.681, 6.092, 19.438], [0.84, 7.846, 23.661], [0.834, 0.85, 23.662], [4.94, 2.599, 23.24], [5.033, 4.491, 19.81], [0.838, 4.346, 23.661], [7.788, 4.284, 20.066], [3.647, 7.849, 23.603], [3.805, 9.379, 19.595], [10.189, 2.599, 23.238], [6.73, 0.728, 17.888], [5.004, 7.695, 19.777], [4.047, 0.283, 15.149], [6.414, 9.597, 21.841], [8.937, 6.1, 21.652], [0.158, 2.765, 13.834], [1.211, 7.807, 18.259], [5.943, 6.171, 12.228], [0.888, 2.427, 17.554], [10.494, 6.104, 17.543], [5.434, 2.554, 13.11], [4.694, 2.224, 14.769], [7.074, 0.655, 14.526], [0.061, 9.55, 17.846], [5.256, 4.342, 12.455], [2.192, 3.51, 15.263], [7.879, 9.43, 17.903], [0.549, 5.5, 14.821], [4.621, 3.879, 15.756], [0.815, 9.53, 12.382], [7.863, 0.829, 19.844], [1.174, 4.098, 13.747], [7.587, 7.709, 14.995], [8.036, 1.737, 15.781], [7.6, 7.751, 10.668]]}, "structure_after_r2SCAN": {"cell_angstrom": [10.5, 10.5, 29.0], "elements": "Si Si O O Si O O Si O Si Si Si O O O O Si Si O O O O Si O O O O O Si O Si O O O O O Si O Si O Si O O O O O O O O O Si O Si Si Si Si O Si O O O O O Si Si O O O O O O Si O O O O O O Hf O O O O O Hf O O Hf O Hf O O Hf O O O Hf Hf O Hf Hf O O Hf O O O O Hf Hf O Hf Hf Hf O O O O Hf O O O O O O O Hf O Hf Hf O O Hf O O O O Hf Hf Hf O Hf O O O Mg Mg O O Mg O Mg O O O O O Mg O O W W O Mg", "tags": "10011110111001011101001010100101101010011100011111101000111000010011101011221221211222222111112112122221121222212121111222111111212221212121112211111111111111111111", "positions_angstrom": [[8.523, 3.498, 16.1], [10.06, 7.42, 6.434], [2.42, 7.739, 7.572], [3.701, 7.932, 9.82], [2.588, 3.071, 16.511], [0.768, 3.512, 9.595], [6.806, 6.006, 10.352], [6.4, 3.985, 6.98], [5.411, 10.278, 10.636], [2.251, 10.469, 12.282], [8.033, 2.32, 11.468], [7.18, 6.887, 6.127], [9.618, 8.591, 7.486], [3.499, 9.111, 12.062], [2.889, 2.609, 8.496], [0.563, 9.413, 9.821], [10.266, 4.037, 10.734], [7.56, 4.726, 9.773], [6.654, 5.325, 6.038], [9.161, 4.967, 10.029], [2.307, 5.9, 5.776], [6.117, 7.909, 5.397], [3.999, 4.677, 11.672], [0.992, 3.598, 6.97], [4.129, 4.292, 10.124], [8.722, 7.001, 5.568], [1.508, 7.482, 11.286], [6.251, 1.048, 8.544], [8.091, 9.01, 7.85], [0.496, 4.818, 11.949], [3.432, 8.661, 8.422], [2.21, 0.663, 10.787], [2.885, 0.752, 13.46], [0.709, 1.144, 8.418], [3.91, 3.692, 17.224], [4.889, 4.062, 7.55], [10.457, 5.988, 15.783], [2.571, 5.163, 8.251], [4.986, 8.916, 6.022], [9.649, 7.391, 15.343], [1.546, 0.111, 9.38], [9.365, 8.086, 11.431], [0.806, 8.001, 5.53], [0.138, 6.085, 7.194], [6.625, 2.439, 6.399], [5.503, 10.725, 13.177], [7.839, 0.886, 10.726], [7.444, 2.198, 12.937], [9.584, 2.707, 11.359], [7.153, 3.365, 10.592], [3.085, 7.64, 11.263], [2.778, 10.134, 8.415], [0.308, 8.631, 11.255], [1.266, 2.675, 8.305], [3.678, 4.028, 8.616], [6.469, 0.862, 6.919], [3.788, 6.322, 11.885], [5.202, 9.573, 12.11], [9.566, 4.632, 15.569], [7.447, 4.266, 8.179], [7.717, 10.283, 6.863], [4.834, 8.659, 7.628], [3.55, 8.438, 5.335], [6.737, 0.186, 9.821], [1.484, 5.181, 7.025], [7.299, 7.582, 7.613], [2.821, 3.853, 12.421], [7.575, 9.325, 9.365], [2.924, 1.472, 16.237], [5.354, 0.035, 5.994], [5.982, 8.187, 12.09], [2.321, 7.546, 5.957], [3.457, 1.24, 19.501], [7.062, 4.234, 16.132], [4.278, 4.695, 23.313], [6.723, 8.189, 23.361], [4.914, 5.936, 14.693], [7.043, 6.438, 21.549], [8.16, 1.19, 21.828], [3.109, 8.121, 19.72], [4.322, 6.434, 21.352], [6.215, 0.499, 15.96], [6.158, 10.19, 18.458], [9.576, 9.937, 21.352], [8.16, 4.689, 21.835], [9.53, 8.19, 23.309], [4.277, 1.19, 23.304], [2.911, 8.187, 21.83], [6.718, 1.185, 23.354], [9.931, 6.323, 19.227], [3.335, 9.785, 17.672], [11.063, 1.155, 19.448], [9.829, 9.868, 19.16], [3.298, 6.928, 17.356], [9.524, 1.192, 23.305], [8.244, 9.591, 13.966], [4.674, 7.336, 15.987], [10.824, 6.437, 22.938], [7.613, 6.79, 13.504], [2.911, 4.689, 21.835], [5.576, 9.935, 22.932], [7.042, 2.94, 21.546], [1.796, 9.938, 21.55], [7.123, 4.768, 18.217], [6.803, 8.081, 15.924], [6.722, 4.684, 23.364], [10.969, 4.668, 19.477], [9.57, 2.943, 21.352], [5.574, 6.436, 22.94], [2.908, 1.189, 21.833], [4.321, 2.945, 21.354], [7.178, 8.205, 18.191], [8.163, 8.187, 21.834], [4.451, 3.184, 19.245], [1.792, 6.437, 21.543], [8.815, 3.33, 17.704], [6.211, 2.64, 18.327], [10.872, 8.063, 19.36], [10.066, 2.976, 19.321], [9.528, 4.695, 23.31], [4.324, 9.935, 21.348], [1.791, 2.938, 21.543], [8.379, 8.298, 19.744], [8.334, 6.455, 17.904], [3.186, 4.708, 19.695], [4.24, 8.979, 15.021], [1.957, 0.782, 17.983], [5.798, 6.408, 17.563], [10.823, 9.937, 22.939], [4.279, 6.413, 19.15], [1.473, 8.185, 23.36], [1.467, 1.189, 23.362], [5.573, 2.938, 22.939], [5.646, 4.821, 19.53], [1.471, 4.685, 23.36], [8.419, 4.65, 19.764], [4.28, 8.188, 23.303], [4.44, 9.71, 19.302], [10.822, 2.938, 22.937], [7.346, 1.064, 17.626], [5.612, 8.01, 19.454], [4.374, 0.515, 15.093], [7.047, 9.936, 21.541], [9.57, 6.44, 21.352], [0.393, 2.853, 13.763], [1.812, 8.124, 17.967], [5.803, 6.264, 12.88], [1.332, 2.795, 17.507], [11.025, 6.327, 17.216], [5.518, 2.465, 12.918], [4.923, 2.43, 14.66], [7.437, 0.883, 14.413], [0.707, 9.85, 17.601], [5.351, 4.357, 12.428], [2.419, 3.875, 15.124], [8.49, 9.751, 17.57], [0.928, 5.828, 14.448], [5.154, 4.114, 15.52], [0.867, 9.655, 12.431], [8.481, 1.171, 19.482], [1.358, 4.221, 13.563], [8.093, 7.999, 14.673], [8.443, 1.951, 15.703], [7.592, 7.681, 10.922]]}, "run_times": ["melt and quench of 2 cells with the learned potential PET-MAD, 64 runs (164 atoms): 1,999 to 5,488 s each on 4 vCPUs (AMD EPYC, Intel Xeon).", "r²SCAN relaxation, 128 runs (164 atoms): 104 to 896 s each on 16 vCPUs (AMD EPYC, Intel Xeon).", "HSE06 single point, 4 runs (164 atoms): 408 to 715 s each on 16 vCPUs (AMD EPYC, Intel Xeon)."]}